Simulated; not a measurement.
{"material": "amorphous SiO₂/largely crystalline HfO₂ with an oxide layer of 50% La and 50% Y", "family": "dipole layers between amorphous silica and largely crystalline hafnia", "design": {"dopant": "Y", "codopant": "La", "share": 50}, "added_cations_1e14_per_cm2": {"La": 3.63, "Y": 3.63}, "method": "Learned potentials made this structure. NEP89 quenched the two films, and PET-MAD relaxed them, and then, with every mass set to 25 u, melted the middle of the stack at 5000 K, held it at 3200 K for 4.5 ps, cooled it to 1400 K in 9 ps and then to 100 K, and relaxed it. r²SCAN at 500 eV (PAW, Γ point, dipole correction) then relaxed it for up to 12 steps, towards 0.12 eV/Å. Atoms tagged 0 stayed where the potentials put them, and those tagged 2 moved as one body. The undoped stacks' and crystalline oxides' values were calculated beforehand in the DFT code, with the same PAW files. A threshold shift is the vacuum step of a blank, which is the same stack with a layer of HfO₂, less this stack's.", "check_against_measurements": "This method missed its check: for six elements, differences between mean shifts were 0.32 V off, where 0.25 was allowed and predicting no change gives 0.44. That supports a large change's direction, and not its size. The other quantities are unchecked. Measured with Y alone, in other stacks: −0.14 V for 0.1 nm of its oxide, and −0.22 V for 0.7 nm (Zheng et al., IEEE Transactions on Electron Devices, 2022).", "limits": "There is no silicon channel, gate metal or fixed charge, and the layer was put at the interface by hand. The potentials have no explicit long-range electrostatics. PET-MAD's energies favour large dipoles more than r²SCAN's do, so it probably exaggerates differences between layers. The slab's free faces can set its gap. The melt's height is fixed by an assumed volume for each oxide, which the added thickness mostly repeats.", "note": "This is one small glass. Its step scatters from glass to glass by 0.6 to 1.2 V, depending on the layer, so only the mean of many is a prediction. A state's shares are as the DFT code divides it among the atoms, and another division would give other shares.", "zero_of_the_shifts": "The blank only adds HfO₂ to HfO₂, which should shift nothing, yet its vacuum step lies 0.26 ± 0.05 V from that of the stack with no layer, for an unknown cause. So the zero of these shifts is unsure by about that much, and those from the blank were mostly more negative than the measured ones.", "threshold_shift_of_all_cells_V": {"mean": -0.47, "standard_error": 0.073, "cells": 127, "mean_from_the_stack_with_no_layer": -0.209}, "r2SCAN": {"vacuum_step_hafnia_less_silica_eV": 0.302, "slab_gap_eV": 3.27, "highest_filled_state_shares": {"O": 0.96, "Si": 0.0, "Hf": 0.04, "La": 0.0, "Y": 0.0}, "lowest_empty_state_shares": {"O": 0.41, "Si": 0.05, "Hf": 0.03, "La": 0.47, "Y": 0.04}, "threshold_shift_V": -1.187, "largest_force_left_eV_per_angstrom": 0.255, "dopants": {"La": {"effective_coordination_number": 5.47, "oxygen_bond_angstrom": 2.458, "share_of_its_oxygens_on_Si": 0.57, "share_of_its_oxygens_on_Hf": 0.43}, "Y": {"effective_coordination_number": 4.99, "oxygen_bond_angstrom": 2.257, "share_of_its_oxygens_on_Si": 0.5, "share_of_its_oxygens_on_Hf": 0.55}}, "Si_O_Si_bridges": 41, "oxygens_on_one_Si": 14, "O_O_bonds": 0}, "structure_from_the_learned_potentials": {"cell_angstrom": [10.5, 10.5, 29.0], "elements": "O Si O O O O Si O O O Si O O Si O O Si Si Si O O Si O O O Si Si O Si O O O Si O O Si Si O O Si O Si O Si O O O O Si Si O O Si O O Si O O Si O O O O O O O Si O O O Si O O O Hf O O O O O Hf O O Hf O O Hf O O O Hf O O O Hf O O O Hf O Hf O O O O O O O O O O O Hf O O Hf Hf Hf O O Hf O O Hf Hf Hf Hf Hf Hf Hf O O O Hf Hf Hf O O O O O O Hf O La O La O O O Y Y La O O O O O O O La O Y Y", "tags": "01001000101100110111010010110011010010011000100000010010000101110110111111221222111211221221211221211122211212222211212222212122211111112111121211111111111111111111", "positions_angstrom": [[7.891, 5.193, 6.342], [9.35, 1.839, 10.407], [6.822, 0.282, 8.072], [1.609, 0.13, 8.023], [1.755, 1.718, 10.309], [0.536, 1.276, 5.901], [8.693, 3.921, 7.006], [8.406, 7.182, 8.044], [3.25, 9.203, 11.825], [0.491, 7.145, 7.936], [8.81, 4.686, 10.061], [7.822, 1.856, 9.882], [2.058, 3.404, 5.392], [9.74, 7.282, 8.982], [9.694, 6.022, 10.031], [6.996, 8.879, 10.062], [4.563, 2.6, 8.281], [3.724, 8.777, 10.358], [3.175, 2.142, 14.124], [7.356, 4.862, 10.647], [5.439, 8.671, 7.776], [10.126, 7.923, 11.65], [3.94, 5.146, 5.254], [1.858, 6.798, 5.663], [5.092, 4.402, 11.748], [4.308, 0.776, 5.952], [6.446, 5.267, 11.938], [5.663, 1.8, 12.199], [6.03, 9.64, 8.926], [7.02, 7.79, 5.869], [6.621, 9.186, 12.816], [1.846, 2.652, 14.829], [7.302, 1.797, 8.338], [10.053, 8.445, 10.079], [4.41, 7.724, 5.508], [0.564, 7.515, 6.34], [7.01, 8.267, 11.566], [9.622, 7.086, 5.712], [4.414, 2.258, 5.204], [4.637, 2.833, 11.517], [9.525, 1.096, 11.793], [1.221, 1.483, 8.825], [6.127, 2.892, 8.379], [3.434, 6.524, 5.99], [10.392, 4.07, 15.959], [3.928, 3.719, 7.326], [5.436, 10.142, 5.595], [4.317, 1.161, 7.544], [8.194, 6.815, 6.463], [3.628, 3.622, 5.738], [8.135, 2.38, 7.054], [2.38, 5.581, 9.86], [0.884, 2.815, 6.322], [3.536, 6.479, 7.6], [10.1, 1.369, 9.064], [1.424, 10.497, 6.401], [8.848, 4.271, 8.567], [2.868, 0.084, 5.664], [5.616, 8.594, 6.159], [9.646, 3.483, 10.803], [0.703, 9.109, 6.082], [6.216, 6.871, 11.924], [4.523, 2.16, 14.995], [4.719, 9.993, 9.828], [10.112, 3.799, 6.233], [4.193, 2.672, 9.925], [3.144, 6.793, 9.147], [1.507, 2.741, 7.838], [4.442, 7.295, 10.086], [8.527, 7.732, 12.009], [0.736, 3.86, 14.631], [2.475, 8.325, 9.363], [4.808, 9.348, 15.798], [4.812, 4.936, 18.785], [10.1, 0.8, 22.267], [8.353, 10.184, 21.98], [4.967, 8.969, 18.795], [6.601, 9.862, 23.792], [8.352, 7.46, 21.788], [8.348, 2.211, 21.781], [5.324, 5.553, 16.747], [10.058, 7.238, 17.996], [10.295, 3.354, 13.402], [4.85, 8.714, 23.369], [3.918, 7.051, 17.489], [8.423, 4.976, 18.706], [1.349, 8.716, 23.373], [1.349, 4.938, 21.983], [7.999, 8.884, 18.645], [4.85, 10.185, 21.977], [8.349, 3.462, 23.367], [8.439, 2.279, 18.369], [8.351, 4.935, 21.98], [0.485, 6.611, 12.053], [6.414, 8.745, 17.013], [3.101, 2.169, 23.736], [3.105, 7.42, 23.745], [1.534, 5.118, 18.488], [6.6, 6.049, 22.271], [3.059, 0.663, 20.136], [9.98, 8.601, 16.636], [10.168, 0.586, 20.064], [4.848, 4.937, 21.981], [6.597, 7.421, 23.74], [6.599, 2.17, 23.734], [1.787, 8.754, 18.694], [1.54, 2.415, 18.33], [4.846, 7.462, 21.785], [9.828, 7.208, 14.978], [4.848, 2.211, 21.78], [10.096, 2.168, 23.739], [1.349, 10.186, 21.98], [3.1, 0.8, 22.265], [1.347, 7.464, 21.79], [3.054, 0.563, 13.784], [8.487, 0.385, 18.991], [8.351, 8.714, 23.371], [1.279, 6.922, 19.447], [3.099, 9.862, 23.793], [1.346, 2.213, 21.783], [4.848, 3.462, 23.366], [10.102, 9.86, 23.796], [10.097, 7.418, 23.749], [8.347, 6.891, 19.342], [10.099, 6.052, 22.274], [1.415, 0.466, 18.896], [1.348, 3.464, 23.369], [6.602, 0.798, 22.265], [3.099, 6.052, 22.273], [5.945, 2.048, 16.429], [8.052, 8.808, 15.865], [6.51, 6.907, 17.957], [6.652, 0.846, 20.061], [3.106, 3.847, 18.187], [4.886, 6.984, 19.499], [4.809, 0.478, 19.166], [6.599, 4.61, 23.794], [6.615, 6.157, 20.243], [6.526, 3.902, 16.624], [10.077, 6.296, 20.245], [3.096, 6.424, 20.17], [10.099, 4.609, 23.796], [3.151, 8.864, 17.011], [3.098, 4.61, 23.796], [8.095, 2.58, 13.31], [0.264, 8.966, 12.702], [6.843, 3.59, 19.59], [10.175, 10.394, 17.589], [1.6, 5.114, 14.003], [3.256, 2.823, 12.548], [1.196, 7.251, 14.088], [5.28, 0.055, 13.815], [1.436, 4.497, 11.531], [3.152, 0.233, 17.646], [6.059, 6.874, 15.445], [7.3, 4.918, 13.268], [6.978, 1.321, 14.819], [4.793, 2.337, 18.27], [3.652, 4.407, 16.452], [1.499, 8.584, 15.863], [1.494, 0.285, 12.104], [6.432, 0.334, 17.495], [7.773, 7.174, 14.263], [10.155, 3.798, 18.026]]}, "structure_after_r2SCAN": {"cell_angstrom": [10.5, 10.5, 29.0], "elements": "O Si O O O O Si O O O Si O O Si O O Si Si Si O O Si O O O Si Si O Si O O O Si O O Si Si O O Si O Si O Si O O O O Si Si O O Si O O Si O O Si O O O O O O O Si O O O Si O O O Hf O O O O O Hf O O Hf O O Hf O O O Hf O O O Hf O O O Hf O Hf O O O O O O O O O O O Hf O O Hf Hf Hf O O Hf O O Hf Hf Hf Hf Hf Hf Hf O O O Hf Hf Hf O O O O O O Hf O La O La O O O Y Y La O O O O O O O La O Y Y", "tags": "01001000101100110111010010110011010010011000100000010010000101110110111111221222111211221221211221211122211212222211212222212122211111112111121211111111111111111111", "positions_angstrom": [[7.891, 5.193, 6.342], [9.307, 1.88, 10.436], [6.822, 0.282, 8.072], [1.609, 0.13, 8.023], [1.782, 1.724, 10.301], [0.536, 1.276, 5.901], [8.693, 3.921, 7.006], [8.406, 7.182, 8.044], [3.059, 9.3, 11.739], [0.491, 7.145, 7.936], [8.791, 4.748, 10.039], [7.805, 1.862, 9.872], [2.058, 3.404, 5.392], [9.74, 7.282, 8.982], [9.77, 6.014, 10.013], [7.03, 8.898, 10.01], [4.563, 2.6, 8.281], [3.65, 8.869, 10.331], [3.488, 2.354, 14.151], [7.325, 5.079, 10.496], [5.439, 8.671, 7.776], [10.196, 8.094, 11.582], [3.94, 5.146, 5.254], [1.858, 6.798, 5.663], [5.18, 4.533, 11.721], [4.308, 0.776, 5.952], [6.529, 5.398, 11.876], [5.749, 1.92, 12.101], [6.03, 9.64, 8.926], [7.02, 7.79, 5.869], [6.747, 9.339, 12.744], [2.222, 2.871, 15.001], [7.302, 1.797, 8.338], [10.038, 8.513, 9.992], [4.41, 7.724, 5.508], [0.564, 7.515, 6.34], [7.077, 8.364, 11.534], [9.622, 7.086, 5.712], [4.414, 2.258, 5.204], [4.721, 2.968, 11.485], [9.492, 1.168, 11.828], [1.221, 1.483, 8.825], [6.127, 2.892, 8.379], [3.434, 6.524, 5.99], [10.28, 3.922, 15.484], [3.928, 3.719, 7.326], [5.436, 10.142, 5.595], [4.317, 1.161, 7.544], [8.194, 6.815, 6.463], [3.628, 3.622, 5.738], [8.135, 2.38, 7.054], [2.417, 5.621, 9.777], [0.884, 2.815, 6.322], [3.536, 6.479, 7.6], [10.103, 1.444, 9.101], [1.424, 10.497, 6.401], [8.848, 4.271, 8.567], [2.868, 0.084, 5.664], [5.616, 8.594, 6.159], [9.532, 3.544, 10.877], [0.703, 9.109, 6.082], [6.266, 6.998, 11.941], [4.885, 2.441, 14.92], [4.729, 10.025, 9.828], [10.112, 3.799, 6.233], [4.196, 2.77, 9.916], [3.169, 6.863, 9.124], [1.507, 2.741, 7.838], [4.399, 7.378, 10.135], [8.602, 7.809, 11.938], [1.021, 3.828, 14.463], [2.494, 8.384, 9.24], [4.915, 9.642, 15.61], [4.767, 5.255, 18.508], [10.087, 1.227, 21.963], [8.34, 10.611, 21.676], [4.952, 9.306, 18.548], [6.588, 10.289, 23.487], [8.338, 7.888, 21.484], [8.335, 2.638, 21.476], [5.35, 5.9, 16.46], [10.031, 7.561, 17.697], [10.972, 3.0, 13.156], [4.837, 9.142, 23.065], [3.92, 7.412, 17.221], [8.475, 5.227, 18.513], [1.336, 9.144, 23.068], [1.336, 5.365, 21.678], [7.979, 9.194, 18.499], [4.836, 10.612, 21.673], [8.336, 3.889, 23.062], [8.196, 2.55, 17.784], [8.337, 5.363, 21.676], [0.618, 6.807, 11.93], [6.485, 9.028, 16.788], [3.088, 2.596, 23.432], [3.091, 7.848, 23.441], [1.501, 5.428, 18.077], [6.587, 6.476, 21.967], [3.044, 1.07, 19.834], [10.107, 8.913, 16.338], [10.112, 1.073, 19.72], [4.834, 5.364, 21.677], [6.584, 7.848, 23.435], [6.586, 2.597, 23.43], [1.736, 9.112, 18.353], [1.489, 2.747, 18.002], [4.833, 7.889, 21.481], [9.98, 7.39, 14.817], [4.834, 2.638, 21.476], [10.083, 2.595, 23.435], [1.336, 10.613, 21.675], [3.086, 1.227, 21.961], [1.333, 7.891, 21.486], [3.345, 0.784, 13.788], [8.424, 0.687, 18.67], [8.338, 9.141, 23.067], [1.271, 7.243, 19.075], [3.085, 10.29, 23.488], [1.333, 2.64, 21.478], [4.835, 3.889, 23.062], [10.088, 10.288, 23.491], [10.084, 7.846, 23.444], [8.356, 7.205, 19.091], [10.086, 6.479, 21.97], [1.392, 0.82, 18.626], [1.335, 3.891, 23.064], [6.588, 1.226, 21.96], [3.085, 6.479, 21.969], [6.395, 2.428, 16.376], [8.151, 9.037, 15.663], [6.533, 7.201, 17.691], [6.649, 1.267, 19.778], [3.114, 4.165, 17.824], [4.857, 7.329, 19.213], [4.796, 0.827, 18.88], [6.586, 5.037, 23.49], [6.598, 6.499, 19.948], [6.642, 4.384, 16.34], [10.106, 6.675, 19.944], [3.063, 6.781, 19.855], [10.086, 5.036, 23.492], [3.217, 9.241, 16.726], [3.085, 5.037, 23.492], [8.583, 2.888, 13.467], [0.277, 9.165, 12.625], [6.768, 3.966, 19.43], [10.124, 10.721, 17.295], [1.619, 5.212, 13.858], [3.384, 3.011, 12.554], [1.356, 7.41, 13.918], [5.609, 0.379, 13.764], [1.484, 4.574, 11.408], [3.178, 0.599, 17.388], [6.069, 7.206, 15.163], [7.515, 5.058, 13.118], [7.327, 1.594, 14.754], [4.926, 2.683, 17.968], [3.665, 4.822, 16.136], [1.593, 8.936, 15.542], [1.536, 0.561, 12.287], [6.508, 0.556, 17.298], [7.904, 7.331, 14.143], [10.109, 4.042, 17.678]]}, "run_times": ["melt and quench of 2 cells with the learned potential PET-MAD, 64 runs (164 atoms): 2,555 to 6,030 s each on 4 vCPUs (AMD EPYC, Intel Xeon).", "r²SCAN relaxation, 128 runs (164 atoms): 91 to 1,056 s each on 16 vCPUs (AMD EPYC, Intel Xeon).", "HSE06 single point, 4 runs (164 atoms): 394 to 1,043 s each on 16 vCPUs (AMD EPYC, Intel Xeon)."]}